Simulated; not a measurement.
{"formula": "K2Zn(SO4)2", "space_group": "P2_1/c", "property": "band gap", "method": {"name": "HSE06, without phonons or spin–orbit coupling, but for the values that name the coupling", "program": "dft"}, "notes": ["Coordinates of k are in the reciprocal axes of the conventional cell."], "structure": {"cell": {"a": 5.351, "b": 8.794, "c": 16.792, "beta": 106.47}, "sites": [["K", "4e", 0.0016, 0.1433, 0.2721], ["K", "4e", 0.2128, 0.6734, 0.9768], ["Zn", "4e", 0.3822, 0.0296, 0.1296], ["S", "4e", 0.1828, 0.1111, 0.9285], ["S", "4e", 0.4119, 0.1167, 0.6782], ["O", "4e", 0.093, 0.6195, 0.6257], ["O", "4e", 0.1777, 0.1206, 0.0157], ["O", "4e", 0.2415, 0.03, 0.6091], ["O", "4e", 0.2966, 0.5375, 0.4122], ["O", "4e", 0.3064, 0.2247, 0.1779], ["O", "4e", 0.3185, 0.623, 0.8265], ["O", "4e", 0.3328, 0.2367, 0.9084], ["O", "4e", 0.3982, 0.0478, 0.7581]], "relaxed_in": "r²SCAN", "starting_structure": "a measured one from the Crystallography Open Database"}, "values": {"band_gap_eV": 6.68, "gap_type": "indirect", "valence_top_at": "zone-boundary point k = (0.5, 0, 0)", "conduction_bottom_at": "Γ", "least_direct_gap_eV": 6.76, "least_direct_gap_at": "Γ", "band_gap_with_spin_orbit_eV": 6.68}, "ground_state": {"method": "r²SCAN", "program": "dft", "energy_above_hull_meV_per_atom": 0, "band_gap_eV": 5.43, "magnetic_order": "none"}, "notes_on_the_results": {"notes": ["Spin–orbit coupling doesn't change the gap in r²SCAN on this structure, and so is taken not to change HSE06's."], "on_the_method": {"known_error": "In our tests on 19 crystals other than halides to which it gave over 6 eV, HSE06 missed the measured gap, mostly an edge of absorption, by 0.65 eV on average, and was usually too narrow."}}, "run_times": {"this_property": ["HSE06 single point with band energies (52 atoms, 8 k-points, bands at 4 k-points): 30 s on 32 vCPUs (AMD EPYC).", "r²SCAN+SOC single point with band energies (52 atoms, 12 k-points, with a search for the band edges over many further k-points): 45 s on 16 vCPUs (AMD EPYC).", "Together these used 28 vCPU-minutes.", "Of these, the runs added for a study of the band edges with spin–orbit coupling (methods run: r²SCAN+SOC) used 12 vCPU-minutes.", "A calculation may also rest on runs that weren't added for it."]}}